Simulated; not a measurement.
{"formula": "C13H14N2O3", "space_group": "P-1", "property": "electric field gradients and quadrupole couplings", "method": {"name": "r²SCAN+rVV10", "program": "dft", "known_error": "In our tests on 74 crystals, 83 quadrupole couplings of various elements lay typically 10% from the measured ones, and within 25% four times in five, though small ones can be far off."}, "notes": ["The gradients are for atoms at rest. Vzz is the tensor's principal value of largest size. A coupling is the size of eQVzz/h, for the isotope's tabulated quadrupole moment Q (Stone, IAEA, INDC(NDS)-0833, 2021). A site's number counts its element's sites in the structure's order.", "Our tests had no ²H, and no ¹⁴N in a molecule. Where water or a CH₃, NH₃ or NH₄ group turns, a measured coupling is an average, and can be far smaller.", "The remaining notes are on the crystal's structure and ground state.", "In a crystal of molecules, the gap in r²SCAN+rVV10 was typically 35 to 45% narrower than by G₀W₀ in our tests."], "caution": "Some of these results are doubtful; see the notes after them.", "structure": {"cell": {"a": 4.199, "b": 10.472, "c": 13.524, "alpha": 75.1, "beta": 88.41, "gamma": 86.87}, "sites": [["C", "2i", 0.0148, 0.2447, 0.3146], ["C", "2i", 0.0256, 0.7639, 0.0953], ["C", "2i", 0.0626, 0.2499, 0.8022], ["C", "2i", 0.0612, 0.6665, 0.5331], ["C", "2i", 0.073, 0.3271, 0.9555], ["C", "2i", 0.0897, 0.3383, 0.372], ["C", "2i", 0.253, 0.9473, 0.6875], ["C", "2i", 0.2551, 0.3498, 0.7514], ["C", "2i", 0.2608, 0.4289, 0.9034], ["C", "2i", 0.2743, 0.8888, 0.9451], ["C", "2i", 0.2946, 0.4397, 0.3329], ["C", "2i", 0.3583, 0.4397, 0.8027], ["C", "2i", 0.4227, 0.0551, 0.6131], ["H", "2i", 0.0252, 0.8181, 0.2378], ["H", "2i", 0.0093, 0.3188, 0.0349], ["H", "2i", 0.0315, 0.9842, 0.7168], ["H", "2i", 0.0528, 0.9017, 0.9024], ["H", "2i", 0.2709, 0.104, 0.5489], ["H", "2i", 0.3342, 0.5093, 0.3779], ["H", "2i", 0.3208, 0.3568, 0.6722], ["H", "2i", 0.3359, 0.5006, 0.9422], ["H", "2i", 0.4023, 0.8972, 0.7521], ["H", "2i", 0.4206, 0.8063, 0.9293], ["H", "2i", 0.3839, 0.3937, 0.2014], ["H", "2i", 0.4054, 0.9789, 0.9228], ["H", "2i", 0.3591, 0.9831, 0.4171], ["H", "2i", 0.4865, 0.1299, 0.6513], ["O", "2i", 0.1144, 0.2503, 0.227], ["O", "2i", 0.1741, 0.8497, 0.634], ["O", "2i", 0.2087, 0.8666, 0.0519], ["N", "2i", 0.1902, 0.6683, 0.4557], ["N", "2i", 0.4412, 0.458, 0.2428]], "relaxed_in": "r²SCAN+rVV10", "starting_structure": "a measured one from the Crystallography Open Database"}, "values": {"sites": {"C1": {"Vzz_1e21_V_per_m2": -2.94, "asymmetry": 0.89}, "C2": {"Vzz_1e21_V_per_m2": -3.38, "asymmetry": 0.16}, "C3": {"Vzz_1e21_V_per_m2": 2.26, "asymmetry": 0.21}, "C4": {"Vzz_1e21_V_per_m2": -3.6, "asymmetry": 0.01}, "C5": {"Vzz_1e21_V_per_m2": 1.97, "asymmetry": 0.15}, "C6": {"Vzz_1e21_V_per_m2": 1.68, "asymmetry": 0.98}, "C7": {"Vzz_1e21_V_per_m2": 5.03, "asymmetry": 0.04}, "C8": {"Vzz_1e21_V_per_m2": 2.51, "asymmetry": 0.23}, "C9": {"Vzz_1e21_V_per_m2": 2.17, "asymmetry": 0.31}, "C10": {"Vzz_1e21_V_per_m2": 4.54, "asymmetry": 0.1}, "C11": {"Vzz_1e21_V_per_m2": 3.6, "asymmetry": 0.85}, "C12": {"Vzz_1e21_V_per_m2": -2.68, "asymmetry": 0.43}, "C13": {"Vzz_1e21_V_per_m2": 0.75, "asymmetry": 0.04}, "H1": {"Vzz_1e21_V_per_m2": 2.92, "asymmetry": 0.06, "isotope": "2H", "quadrupole_coupling_size_MHz": 0.202, "highest_NQR_line_MHz": 0.155}, "H2": {"Vzz_1e21_V_per_m2": 2.85, "asymmetry": 0.09, "isotope": "2H", "quadrupole_coupling_size_MHz": 0.197, "highest_NQR_line_MHz": 0.152}, "H3": {"Vzz_1e21_V_per_m2": 2.71, "asymmetry": 0.09, "isotope": "2H", "quadrupole_coupling_size_MHz": 0.187, "highest_NQR_line_MHz": 0.145}, "H4": {"Vzz_1e21_V_per_m2": 2.7, "asymmetry": 0.1, "isotope": "2H", "quadrupole_coupling_size_MHz": 0.186, "highest_NQR_line_MHz": 0.144}, "H5": {"Vzz_1e21_V_per_m2": 2.82, "asymmetry": 0.03, "isotope": "2H", "quadrupole_coupling_size_MHz": 0.195, "highest_NQR_line_MHz": 0.148}, "H6": {"Vzz_1e21_V_per_m2": 2.61, "asymmetry": 0.1, "isotope": "2H", "quadrupole_coupling_size_MHz": 0.18, "highest_NQR_line_MHz": 0.14}, "H7": {"Vzz_1e21_V_per_m2": 2.82, "asymmetry": 0.09, "isotope": "2H", "quadrupole_coupling_size_MHz": 0.195, "highest_NQR_line_MHz": 0.15}, "H8": {"Vzz_1e21_V_per_m2": 2.89, "asymmetry": 0.08, "isotope": "2H", "quadrupole_coupling_size_MHz": 0.199, "highest_NQR_line_MHz": 0.154}, "H9": {"Vzz_1e21_V_per_m2": 2.68, "asymmetry": 0.08, "isotope": "2H", "quadrupole_coupling_size_MHz": 0.185, "highest_NQR_line_MHz": 0.142}, "H10": {"Vzz_1e21_V_per_m2": 2.68, "asymmetry": 0.08, "isotope": "2H", "quadrupole_coupling_size_MHz": 0.185, "highest_NQR_line_MHz": 0.143}, "H11": {"Vzz_1e21_V_per_m2": 3.11, "asymmetry": 0.16, "isotope": "2H", "quadrupole_coupling_size_MHz": 0.215, "highest_NQR_line_MHz": 0.17}, "H12": {"Vzz_1e21_V_per_m2": 2.7, "asymmetry": 0.1, "isotope": "2H", "quadrupole_coupling_size_MHz": 0.187, "highest_NQR_line_MHz": 0.145}, "H13": {"Vzz_1e21_V_per_m2": 2.82, "asymmetry": 0.02, "isotope": "2H", "quadrupole_coupling_size_MHz": 0.195, "highest_NQR_line_MHz": 0.147}, "H14": {"Vzz_1e21_V_per_m2": 2.81, "asymmetry": 0.01, "isotope": "2H", "quadrupole_coupling_size_MHz": 0.194, "highest_NQR_line_MHz": 0.146}, "O1": {"Vzz_1e21_V_per_m2": -13.5, "asymmetry": 0.34, "isotope": "17O", "quadrupole_coupling_size_MHz": 8.38, "highest_NQR_line_MHz": 2.46}, "O2": {"Vzz_1e21_V_per_m2": 15.3, "asymmetry": 0.42, "isotope": "17O", "quadrupole_coupling_size_MHz": 9.45, "highest_NQR_line_MHz": 2.75}, "O3": {"Vzz_1e21_V_per_m2": 17.2, "asymmetry": 0.72, "isotope": "17O", "quadrupole_coupling_size_MHz": 10.6, "highest_NQR_line_MHz": 2.95}, "N1": {"Vzz_1e21_V_per_m2": -7.17, "asymmetry": 0.49, "Vzz_axis": "towards a neighbouring C", "isotope": "14N", "quadrupole_coupling_size_MHz": 3.55, "highest_NQR_line_MHz": 3.09}, "N2": {"Vzz_1e21_V_per_m2": -5.29, "asymmetry": 0.52, "Vzz_axis": "at 88° to the line to its nearest atom, an H", "isotope": "14N", "quadrupole_coupling_size_MHz": 2.61, "highest_NQR_line_MHz": 2.3}}}, "ground_state": {"method": "r²SCAN+rVV10", "program": "dft", "energy_above_hull_meV_per_atom": 220, "magnetic_order": "none"}, "notes_on_the_results": {"notes": ["By Löwdin's projections, N1's p orbital along the axis of Vzz holds 1.48 electrons, and the two across it 1.14 each on average; N2's p orbital along the axis of Vzz holds 1.51 electrons, and the two across it 1.25 each on average. These counts move charge from anions to cations, so they compare only between sites with like neighbours, and to about 0.03 electron. In our tests such counts followed large changes of a gradient, but not always those of about 10%.", "Where the asymmetry is near 1, Vzz's sign and axis say little.", "The remaining notes are on the crystal's structure and ground state.", "Its volume ends 9% smaller than in the measured structure from which it began. The calculation leaves out thermal and zero-point expansion."]}, "run_times": {"this_property": ["r²SCAN+rVV10 single point with electric field gradients (64 atoms, 80 k-points): 21 s on 16 vCPUs (AMD EPYC).", "r²SCAN+rVV10 single point (64 atoms, 80 k-points): 31 s on 16 vCPUs (AMD EPYC).", "Together these used 14 vCPU-minutes."]}}